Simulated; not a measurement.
{"formula": "VFeZn", "space_group": "P3m1", "property": "magnetocrystalline anisotropy and orbital moments", "method": {"name": "r²SCAN with spin–orbit coupling, in the projected form, by second variation, summed by tetrahedra", "program": "dft", "known_error": "On 20 ferromagnetic metals in our tests, given their measured structures and orders, it had the measured easy direction for 16 and the anisotropy constant within a factor of two for 10, but another order can reverse its sign. r²SCAN has no unique form for spins that can tilt. On 60 random magnets with small cells, in the DFT code but with smearing, older PAW data and coarser k-meshes, the spin–orbit part in its multicollinear form, which we trust less, differed from the projected form's by a median of 21%, and had the other sign for 6. In the projected form, second variation came within 10% of self-consistent runs for 56 of the 58 of those that had both."}, "notes": ["The anisotropy is for 0 K, and includes the dipolar energy. We haven't tested the orbital moments against measurements.", "The remaining notes are on the crystal's structure and ground state.", "r²SCAN puts the magnetic metals Cr, Fe and Co too low in energy beside many of their compounds, so one that has been made can seem unstable, most of all where that element is among its competing phases.", "r²SCAN can give a metal moments that are too large, or that the real one lacks, and can choose the wrong order."], "values": {"anisotropy_constant_MJ_per_m3": -0.33, "anisotropy_energy_meV_per_magnetic_atom": -0.039, "easy_plane_at_right_angles_to": "c", "direction_is_clear_of_the_k_point_error": true, "field_that_turns_it_out_of_the_plane_T": 2.4, "spin_magnetisation_T": 0.34, "orbital_moments_μB": {"spins along c": {"V": -0.027, "Fe": 0.043}, "spins along a": {"V": -0.02, "Fe": 0.046}}}, "structure": {"cell": {"a": 4.188, "c": 2.509}, "sites": [["V", "1a", 0, 0, 0], ["Fe", "1b", "1/3", "2/3", 0.2702], ["Zn", "1c", "2/3", "1/3", 0.5793]], "relaxed_in": "r²SCAN", "starting_structure": "a calculated one from the Alexandria database"}, "ground_state": {"method": "r²SCAN", "program": "dft", "energy_above_hull_meV_per_atom": 94, "magnetic_order": "ferrimagnetic"}, "notes_on_the_results": {"notes": ["In the calculated order, spins are opposed in all of the Fe–V pairs at 2.51 Å and in all at 3.03 Å. The real crystal's pattern can be another.", "Spin–orbit coupling is added to the collinear state by second variation. In r²SCAN the spin moments within atomic spheres are V −1.02, Fe 2.44 μB. The magnetic atoms are taken to be those of V and Fe.", "The spins lie in the plane at right angles to c. Along c they cost 0.0387 meV per magnetic atom more, so K = −0.325 MJ/m³, to within about 0.024 from the k-points and how they are summed.", "In meV per magnetic atom, the energy along a less that along c is made of −0.078 from spin–orbit coupling in second variation with smearing, −0.001 from removing the smearing and +0.040 from the dipolar fields between the atoms (without a sample's shape). Half the change in each element's spin–orbit energy is V −0.007, Fe −0.065, Zn −0.004. That splits what two elements cause together equally between them, and would add up to the first part if second order were exact.", "Orbital moments are means over a site's atoms, projected on orthogonalised (Löwdin) atomic orbitals, in second variation, and positive where parallel to the atom's spin.", "As a magnet it has no easy axis, and so no magnetic hardness.", "The dipolar part is summed over the spin density of the run without spin–orbit coupling. It leaves out each atom's field on itself, taking an atom to be all the points that lie nearest to it.", "In its projected form, r²SCAN sees the spin density only along the direction that is being tested, so a tilt of the spins away from that direction has no exchange field.", "The finest k-mesh has 9,000 points. The directions' energies are summed on it by tetrahedra, which have no smearing but converge more slowly with the k-mesh. The density, the spin and orbital moments and the elements' shares have a Gaussian smearing of 0.1 eV. The PAW data and the cutoff, of 561 eV, are the defaults of the DFT code."]}, "run_times": {"this_property": ["r²SCAN single point (3 atoms, 1,125 k-points, spin-polarised): 13 s on 4 vCPUs (Intel Xeon).", "NumPy and SciPy, dipolar sum over the spin density: 1 s on 4 vCPUs (Intel Xeon).", "r²SCAN single point with force-theorem magnetic anisotropy, continued from the converged state (3 atoms, 1,125 k-points, 9,000-point k-mesh for the non-self-consistent bands, spin-polarised): 78 s on 4 vCPUs (Intel Xeon).", "Together these used 6.1 vCPU-minutes."]}}